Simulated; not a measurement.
{"property": "core-level binding energies and their shifts (XPS)", "surface": "bare AlN(10-10)", "species": "What this step leaves on the surface.", "step": "Dissociative adsorption, on bare AlN(10-10): SiH₃(NiPr₂) dissociates at its bond to NiPr₂", "equation": "SiH₃(NiPr₂) → SiH₃* + NiPr₂*", "notation": "A star marks what is bound to the surface. NiPr₂ is diisopropylamido.", "molecules": ["SiH₃(NiPr₂), (diisopropylamino)silane (DIPAS)"], "structure_from": "r²SCAN+rVV10 in our DFT code relaxed it, after a search with a learned potential. In that functional the step's energy is -3.14 eV, where a negative one is downhill. That doesn't show that the step occurs, and the product may have lower forms.", "series": ["Core levels after a step on several surfaces: SiH₃(NiPr₂) dissociates at its bond to NiPr₂, changing the surface"], "slab": "The slab was cut from the bulk crystal, with 4 bilayers and a bare, relaxed back. The lowest 2 are held. Here its cell has 48 Al, 49 N, Si, 17 H and 6 C in all, on 0.93 nm², which makes 1.08 of the added species per nm².", "definition": "A binding energy is the energy that takes one electron out of that atom's core shell, with the other electrons relaxed and the nuclei held, as in the main line of an X-ray photoelectron spectrum (XPS). It counts from the clean face's vacuum level, with the substrate's own lines held where they are on the clean face, as spectra are aligned in practice. A measured spectrum counts from the sample's Fermi level, and so lies several eV lower, so it's the distances between the lines here, the substrate's included, that compare with one. A shift is this line less the other, so that a positive one is a higher binding energy. Its initial-state part is the change in the depth of the shell's Kohn–Sham level without a hole, and its final-state part is the rest, which is negative where the hole is better screened. Satellites, multiplets and vibrations are left out.", "method": "Plane-wave PAW DFT in VASP 6.6.1, in r²SCAN, HSE06 and PBEsol, all on that one structure, with a cutoff of 450 eV, real-space projectors, Gaussian smearing of 0.05 eV, the Γ point, and the Coulomb kernel cut off across the vacuum. The PAW files are Al_GW, N_GW, Si_GW, H and C. Each energy is the difference of two self-consistent total energies, with and without the hole (ΔSCF). The hole is spherical and has no spin, and the rest of the core is frozen. The runs have no spin. The electron leaves the slab. Our own classical correction turns the thin slab, with a hole in every cell, into a thick solid with one hole. It treats the hole as a charge in a layered dielectric (after Komsa and Pasquarello, Phys. Rev. Lett. 110, 095505, 2013), whose permittivity is the slab's own answer to a field in r²SCAN. With a hole the bands' fillings are held, with few or no empty bands, so VASP's warnings of too few bands and of their order are expected. The energy is minimised until a step gains under 3 meV, or for at most 16 steps (twice, if those still gain over 30), in PBEsol from the ground state's orbitals, and then in each other functional from the last one's. That aims at the state which grows out of the ground state, though where the hole pulls an empty level down, electrons can drift into it. Charges are Bader's, from critic2, and count the hole's own. They're only a rough guide to a shift, since a hole makes its atom's basin swell, and the border between two atoms of one element moves easily. So a species' gain of Bader electrons overstates what the hole draws from the slab, most of all where its atom is bonded to the surface. A bond here is a distance within about 0.4 Å of the sum of two covalent radii. For H that is 0.3 Å, so a line's fragment may be named without an H that bridges to the surface.", "scale": "The calculation gives only differences, so each functional is made to match one measured line of each element, which no shift depends on: Si 2p3/2 at 107.1 eV in SiH4 gas (our estimate from the 107.3 eV that Ozaki et al., 2016 give for Si 2p, which we take for the doublet's centre); N 1s at 405.52 eV in NH3 gas (as given by Jana and Herbert, 2023); C 1s at 290.84 eV in CH4 gas (as given by Wang and Chong, 2025); Al 2p3/2 at 72.7 eV from the Fermi level in aluminium (as given by Preobrajenski et al., 2021), with HSE06 made to match r²SCAN on AlCl3 gas instead. ", "known_errors": "Our lab check was on OH, water and small molecules on oxides, half of them on TiO₂. r²SCAN missed 14 measured shifts between two lines of one element in one sample by 0.30 eV on average, or 11% of their mean size (HSE06 by 0.31 eV and PBEsol by 0.29 eV), and by 1.1 at most, and had the right sign in 14 of the 14 of 0.2 eV or more. It missed 4 distances between lines of unlike elements by 0.34 eV on average, or 0.16% (HSE06 by 0.26 eV and PBEsol by 0.53 eV), and by 0.5 at most. That met our own marks. It had no case like this one, with such a species on this sort of substrate, so these values' errors may be larger. The scale of Al is set in a metallic crystal, and carries over to other materials less well. On such scales r²SCAN's binding energies of gases were off from measurements by -0.1 to +0.1 eV for Sn, -1.2 to -0.3 eV for Ti, -1.1 to -0.3 eV for Cr, +0.3 to +0.4 eV for Fe and +0.2 to +0.9 eV for Co (at most 0.3%), and no other element was tested. A distance between such a line and another element's has that error too, and shifts between like compounds should be surer. On the molecules by which we chose the PAW files, r²SCAN's shifts differed on average from those of all-electron PySCF, whose whole core relaxes, by 0.18 eV for Si (7%; 6 molecules; 0.11 eV in the final-state part alone), 0.04 eV for N (1%; 8 molecules; 0.02 eV in the final-state part alone), 0.05 eV for C (1%; 10 molecules; 0.03 eV in the final-state part alone) and 0.15 eV for Al (6%; 6 molecules; 0.09 eV in the final-state part alone). In tests on a few insulators and semiconductors, a line moved by 0.03 eV on average and 0.16 at most with the holes twice as far apart, at the same coverage (21 holes, in PBEsol); by 0.03 eV on average and 0.10 at most with a thicker slab (9 holes, in PBEsol); by 0.01 eV on average and 0.08 at most with a finer k-mesh (15 holes, in PBEsol); by 0.03 eV on average and 0.13 at most with a cutoff of 600 eV and exact projectors (9 holes, in r²SCAN). Between our thin slabs of one compound, the distance of the substrate's own lines from each other varies by up to about 0.4 eV (0.7 in SrTiO₃). No shift of a surface species from a free molecule was checked against measurements, and such a one also has the error of the face's vacuum level. The lines are for this coverage, and include the field of the species in the other cells. In three PBEsol tests outside metals, a quarter of the coverage moved a line by 0.14 to 0.37 eV, or 14 to 27% of the species' change to the vacuum level. A line also depends on its structure: bonds 0.02 Å shorter moved one molecule's Hf 4f by 0.22 eV.", "substrate": {"about": "Its own lines are of a hole on one atom near the clean slab's middle, which is only 4 Å under its outermost atoms, moved by their initial-state shifts to the mean of that element's atoms there.", "binding_energy_eV": {"Al 2p3/2": {"r²SCAN": 77.53, "HSE06": 77.4, "PBEsol": 77.48}, "N 1s": {"r²SCAN": 401.11, "HSE06": 401.12, "PBEsol": 401.35}}, "electronic_permittivity_in_the_slab's_middle_in_r²SCAN": 4.3, "change_of_the_vacuum_level_from_the_clean_face's_in_r²SCAN_eV": -0.81}, "lines": [{"line": "Si 2p3/2", "atom": "Si1", "which_is": "Si in SiH3, bonded to 3 H, and to N of the surface", "atoms_like_it_with_itself": 1, "bond_lengths_ang": {"H": [1.47, 1.48, 1.61], "surface N": [1.72]}, "height_over_the_clean_face's_outermost_heavy_atom_ang": 1.7, "binding_energy_eV": {"r²SCAN": 106.29, "HSE06": 106.37, "PBEsol": 106.18}, "shifts": [{"from": "free SiH3(NiPr2)'s Si bonded to 3 H and N", "eV": {"r²SCAN": -0.12, "HSE06": -0.07, "PBEsol": -0.2}, "initial-state_part_in_r²SCAN_eV": 1.47, "final-state_part_in_r²SCAN_eV": -1.59}], "in_r²SCAN": {"bader_charge_without_and_with_the_hole_e": [2.7, 1.96], "species'_gain_of_bader_electrons_with_the_hole": 0.44, "correction_for_the_hole's_images_already_included_eV": 3.68}}, {"line": "N 1s", "atom": "N2", "which_is": "N in C6H14N, bonded to 2 C, and to Al of the surface", "atoms_like_it_with_itself": 1, "bond_lengths_ang": {"C": [1.49, 1.51], "surface Al": [1.91]}, "height_over_the_clean_face's_outermost_heavy_atom_ang": 2.1, "binding_energy_eV": {"r²SCAN": 402.62, "HSE06": 402.62, "PBEsol": 402.82}, "shifts": [{"from": "the substrate's own line", "eV": {"r²SCAN": 1.51, "HSE06": 1.5, "PBEsol": 1.46}, "initial-state_part_in_r²SCAN_eV": 1.22, "final-state_part_in_r²SCAN_eV": 0.29}, {"from": "free SiH3(NiPr2)'s N bonded to 2 C and Si", "eV": {"r²SCAN": -1.01, "HSE06": -1.04, "PBEsol": -0.99}, "initial-state_part_in_r²SCAN_eV": 0.52, "final-state_part_in_r²SCAN_eV": -1.53}], "in_r²SCAN": {"bader_charge_without_and_with_the_hole_e": [-1.38, -1.26], "species'_gain_of_bader_electrons_with_the_hole": 0.19, "correction_for_the_hole's_images_already_included_eV": 3.81}}, {"line": "C 1s", "atom": "C3", "which_is": "C in C6H14N, bonded to H, N and 2 C", "atoms_like_it_with_itself": 2, "bond_lengths_ang": {"H": [1.1], "N": [1.51], "C": [1.54, 1.54]}, "height_over_the_clean_face's_outermost_heavy_atom_ang": 2.6, "binding_energy_eV": {"r²SCAN": 290.63, "HSE06": 290.65, "PBEsol": 290.71}, "shifts": [{"from": "free SiH3(NiPr2)'s C bonded to H, N and 2 C", "eV": {"r²SCAN": -0.73, "HSE06": -0.75, "PBEsol": -0.72}, "initial-state_part_in_r²SCAN_eV": 0.62, "final-state_part_in_r²SCAN_eV": -1.35}], "in_r²SCAN": {"bader_charge_without_and_with_the_hole_e": [0.34, -0.7], "species'_gain_of_bader_electrons_with_the_hole": 0.17, "range_of_the_like_atoms'_initial-state_shifts_from_this_one_eV": [0.0, 0.12], "correction_for_the_hole's_images_already_included_eV": 3.87}}, {"line": "C 1s", "atom": "C4", "which_is": "C in C6H14N, bonded to 3 H and C", "atoms_like_it_with_itself": 2, "bond_lengths_ang": {"H": [1.08, 1.09, 1.09], "C": [1.54]}, "height_over_the_clean_face's_outermost_heavy_atom_ang": 4.2, "binding_energy_eV": {"r²SCAN": 289.81, "HSE06": 289.81, "PBEsol": 289.84}, "shifts": [{"from": "free SiH3(NiPr2)'s C bonded to 3 H and C", "eV": {"r²SCAN": -0.49, "HSE06": -0.51, "PBEsol": -0.49}, "initial-state_part_in_r²SCAN_eV": 0.6, "final-state_part_in_r²SCAN_eV": -1.09}], "in_r²SCAN": {"bader_charge_without_and_with_the_hole_e": [0.05, -1.07], "species'_gain_of_bader_electrons_with_the_hole": 0.17, "range_of_the_like_atoms'_initial-state_shifts_from_this_one_eV": [0.0, 0.15], "correction_for_the_hole's_images_already_included_eV": 4.15}}, {"line": "C 1s", "atom": "C5", "which_is": "C in C6H14N, bonded to 3 H and C", "atoms_like_it_with_itself": 2, "bond_lengths_ang": {"H": [1.09, 1.11, 1.11], "C": [1.53]}, "height_over_the_clean_face's_outermost_heavy_atom_ang": 2.1, "binding_energy_eV": {"r²SCAN": 290.02, "HSE06": 290.01, "PBEsol": 290.01}, "shifts": [{"from": "free SiH3(NiPr2)'s C bonded to 3 H and C", "eV": {"r²SCAN": -0.29, "HSE06": -0.3, "PBEsol": -0.32}, "initial-state_part_in_r²SCAN_eV": 1.3, "final-state_part_in_r²SCAN_eV": -1.59}], "in_r²SCAN": {"bader_charge_without_and_with_the_hole_e": [-0.17, -1.21], "species'_gain_of_bader_electrons_with_the_hole": 0.17, "range_of_the_like_atoms'_initial-state_shifts_from_this_one_eV": [0.0, 0.08], "correction_for_the_hole's_images_already_included_eV": 3.76}}, {"line": "Al 2p3/2", "atom": "Al6", "which_is": "surface Al bonded to 3 N, and to N of the species", "atoms_like_it_with_itself": 1, "bond_lengths_ang": {"N": [1.88, 1.88, 1.96], "species N": [1.91]}, "height_over_the_clean_face's_outermost_heavy_atom_ang": 0.2, "binding_energy_eV": {"r²SCAN": 78.24, "HSE06": 78.13, "PBEsol": 78.14}, "shifts": [{"from": "the substrate's own line", "eV": {"r²SCAN": 0.71, "HSE06": 0.73, "PBEsol": 0.66}, "initial-state_part_in_r²SCAN_eV": 0.61, "final-state_part_in_r²SCAN_eV": 0.1}], "in_r²SCAN": {"bader_charge_without_and_with_the_hole_e": [2.41, 2.67], "correction_for_the_hole's_images_already_included_eV": 3.55}}, {"line": "N 1s", "atom": "N7", "which_is": "surface N bonded to 3 Al, and to Si of the species", "atoms_like_it_with_itself": 1, "bond_lengths_ang": {"Al": [1.93, 1.93, 1.96], "species Si": [1.72]}, "height_over_the_clean_face's_outermost_heavy_atom_ang": 0.1, "binding_energy_eV": {"r²SCAN": 402.14, "HSE06": 402.17, "PBEsol": 402.31}, "shifts": [{"from": "the substrate's own line", "eV": {"r²SCAN": 1.04, "HSE06": 1.05, "PBEsol": 0.95}, "initial-state_part_in_r²SCAN_eV": 0.82, "final-state_part_in_r²SCAN_eV": 0.22}], "in_r²SCAN": {"bader_charge_without_and_with_the_hole_e": [-2.38, -1.77], "correction_for_the_hole's_images_already_included_eV": 3.54}}], "agreement_of_the_functionals": {"shifts_whose_sign_they_agree_on": 7, "shifts_whose_sign_they_disagree_on": 0, "other_shifts_within_0.1_eV_of_zero_in_one_or_more": 1, "their_mean_span": "0.06 eV, or 8% of the shifts' mean size"}, "clean_face's_top_atoms'_binding_energies_in_r²SCAN_eV": ["N bonded to 3 Al, 0.0 Å deep: 400.17", "Al bonded to 3 N, 0.2 Å deep: 78.31", "Al bonded to 4 N, 0.8 Å deep: 77.14", "N bonded to 4 Al, 0.8 Å deep: 401.69"], "structure": {"about": "In Å, with z along the outward normal. The atoms with lines are numbered, and the rest of the species and the slab's nearest atoms follow.", "cell_ang": [[10.556, 0.0, 0.0], [-4.685, 8.773, 0.0], [0.0, 0.0, 24.0]], "atoms": ["Si1 0.00 0.00 0.00", "N2 1.32 -2.42 0.36", "C3 0.68 -3.69 0.87", "C4 2.32 -1.43 2.47", "C5 3.71 -1.46 0.46", "Al6 1.23 -2.22 -1.54", "N7 0.29 -0.50 -1.62", "H 1.14 0.53 0.77", "H -1.05 -0.65 0.81", "H -0.76 1.41 -0.20", "C 2.56 -2.20 1.15", "C 0.68 -3.94 2.38", "C -0.80 -3.82 0.44", "H 2.39 -0.36 2.30", "H 1.34 -1.63 2.89", "H 3.07 -1.70 3.21", "H 2.98 -3.19 1.39", "H 3.36 -0.45 0.15", "H 4.20 -2.09 -0.31", "H 4.50 -1.26 1.19", "H 1.24 -4.52 0.42", "H 1.67 -3.91 2.83", "H 0.29 -4.94 2.54", "H 0.04 -3.24 2.91", "H -0.88 -4.66 -0.28", "H -1.44 -4.12 1.27", "H -1.21 -2.85 0.12", "Al -1.20 2.30 -1.76", "N 0.12 -3.40 -2.50", "N 2.81 -1.97 -2.52", "Al -1.39 -0.74 -2.54", "Al 1.43 0.76 -2.54", "Al -1.59 -3.52 -1.83", "Al 3.85 -0.62 -1.84", "N -5.18 -3.45 -1.71", "N 5.78 2.41 -1.70", "N 3.02 0.96 -1.71", "N -2.44 -1.96 -1.71", "N -2.04 3.87 -1.70", "Al -0.96 5.12 -2.48", "N -2.23 0.95 -2.54", "N 0.49 2.40 -2.54", "N -2.62 -4.89 -2.52", "Al -3.68 3.67 -2.47", "Al 4.13 2.20 -2.47", "N 5.56 -0.52 -2.52", "N -1.06 -1.22 -4.34", "N 1.64 0.22 -4.33", "Al -4.08 -2.19 -2.47", "Al 2.53 -1.45 -4.34", "Al -0.16 -2.89 -4.33"]}, "run_times": ["the ground state of a slab in VASP, in PBEsol and then r²SCAN and then HSE06, with its answer to a field (121 atoms): 559 s on 16 vCPUs (Intel Xeon).", "a core hole of a slab in VASP, in PBEsol and then r²SCAN and then HSE06, 7 runs (121 atoms): 275 to 485 s each on 16 vCPUs (AMD EPYC, Intel Xeon)."]}